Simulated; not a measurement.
{"formula": "V2AuN", "space_group": "R-3m", "property": "Bader charges", "method": {"name": "r²SCAN, with Bader's analysis of the density", "program": "our DFT code", "known_error": "In our tests on over 100 crystals, our DFT code's and VASP's mean charges of an element differed by 0.01 e in the median, and by about 0.3 e at most, in perchlorates, where our DFT code's match a calculation with all the electrons."}, "notes": ["A Bader charge is not an oxidation state: in a salt it's usually smaller, and in an alloy it also counts how the atoms share the space.", "Our own script averages the atoms' charges, and gives any maximum of the density on a bond between two like atoms of a non-metal or metalloid to those atoms.", "Electrons between the atoms, as in an electride, count as an atom's unless the density has a maximum there.", "The values leave out spin–orbit coupling.", "The remaining notes are on the crystal's structure and ground state.", "r²SCAN can give a metal moments that are too large, or that the real one lacks, and can choose the wrong order."], "structure": {"cell": {"a": 2.951, "c": 19.642}, "sites": [["V", "6c", 0, 0, 0.2192], ["Au", "3a", 0, 0, 0], ["N", "3b", 0, 0, 0.5]], "relaxed_in": "r²SCAN", "starting_structure": "a calculated one from the Alexandria database"}, "values": {"mean_charges_e": {"V": 1.34, "Au": -0.91, "N": -1.77}, "mean_basin_volumes_Å3": {"V": 9.3, "Au": 21.0, "N": 9.8}}, "ground_state": {"method": "r²SCAN", "program": "our DFT code", "energy_above_hull_meV_per_atom": 72, "magnetic_order": "antiferromagnetic"}, "run_times": {"this_property": ["Our DFT code, r²SCAN single point with Bader charges (8 atoms, 1,323 k-points, spin-polarised): 20 s on 16 vCPUs (Intel Xeon)."]}}